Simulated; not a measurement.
{"formula": "Ba3Ge2N2", "space_group": "P2_1/m", "property": "surface energy and work function", "of": {"face": "(2 0 -1)", "termination": "Ba, with Ba at 0.32 Å and BaGeN at 1.18 Å beneath it as cut"}, "method": {"name": "r²SCAN+rVV10 on a slab", "program": "dft", "known_error": "In our r²SCAN tests, work functions were 0.2 eV too low on average and up to 0.7 (37 faces of 16 crystals), and five elements' mean surface energies within 21% of measurement; compounds' are untested."}, "notes": ["The surface stress is rough: in our test on one face of a metal, it went from 0.8 to 1.9 N/m with the mesh and the thickness.", "The cut breaks 10.7 Ba–Ge (3.51 to 3.68 Å) and 2.7 Ba–N (2.72 Å) bonds per nm², for the two new faces together.", "The slab is bare and stoichiometric. A learned potential (PET-OMat) chose its cut and starting positions, from which r²SCAN+rVV10 relaxed it. A reconstruction may have been missed, and no other thickness was tried."], "structure": {"cell": {"a": 9.628, "b": 4.016, "c": 10.111, "beta": 113.67}, "sites": [["Ba", "2e", 0.0284, 0.25, 0.1738], ["Ba", "2e", 0.6158, 0.25, 0.8571], ["Ba", "2e", 0.8129, 0.25, 0.4414], ["Ge", "2e", 0.2469, 0.25, 0.8468], ["Ge", "2e", 0.4222, 0.25, 0.4453], ["N", "2e", 0.0702, 0.25, 0.6756], ["N", "2e", 0.1809, 0.25, -0.0016]], "relaxed_in": "r²SCAN+rVV10", "starting_structure": "a measured one from the Crystallography Open Database", "slab": {"atoms": 42, "thickness_A": 14.4, "surface_cell": {"a": 4.02, "b": 18.58, "gamma": 90.0}}}, "values": {"surface_energy_J_per_m2": 0.67, "work_function_eV": 2.57, "tensile_surface_stress_averaged_over_directions_N_per_m": 0.4, "outer_atoms_move_out_from_slab_middle_A": {"Ba": -0.06}}, "ground_state": {"method": "r²SCAN+rVV10", "program": "dft", "energy_above_hull_meV_per_atom": 0, "magnetic_order": "none"}, "run_times": {"this_property": ["The learned potential PET-OMat, first guess at the structure, which DFT may not use (14 atoms): 10 s on 4 vCPUs (AMD EPYC).", "The learned potential PET-OMat, screening and relaxations of candidate slabs, 3 runs (at most 112 atoms): from 84 s (1 face) to 6.7 min (16 faces) on 16 vCPUs (AMD EPYC), summing to 10 min.", "r²SCAN+rVV10 relaxation in a fixed cell, 5 runs (cell with vacuum): from 13 min (28 atoms, 36 k-points, 7 steps) to 36 min (56 atoms, 20 k-points, 6 steps) on 16 vCPUs, summing to 1.8 h.", "r²SCAN+rVV10 single point, 9 runs: from 42 s (14 atoms, 588 k-points) to 10 min (56 atoms, 42 k-points, cell with vacuum) on 16 vCPUs, summing to 29 min.", "Together these used 39 vCPU-hours.", "These runs were for 5 cuts of its faces together."]}}